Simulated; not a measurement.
{"formula": "In2AlSb3", "space_group": "I-4m2", "property": "point defect", "of": {"defect": "Si on Al's site"}, "method": {"name": "r²SCAN+rVV10 supercell at one k-point, searched from several starting structures in PBEsol, corrected for its size, and set against HSE06's band edges", "program": "VASP 6.6.1, with our DFT code for the band edges and the permittivity, and pydefect 0.10.1 for the correction", "known_error": "Twenty donors' levels were 0.15 eV from measured ones on average, but the seven deeper than 0.1 eV were 0.4 off and the worst 1.4; formation energies were 0.5 eV off for Schottky and Frenkel pairs, nearly all in halides, and a like calculation of neutral oxygen vacancies was 0.8 eV off."}, "notes": ["Charges from +1 to −3 were calculated, in a supercell of 54 atoms whose images lie 13.6 Å apart. There, at one mean-value k-point, away from Γ, VASP relaxed 17 defect structures with PBEsol, and then, with r²SCAN+rVV10, the best at each charge that the defect held. A relaxation stops, often at its first step in the second functional, once it is predicted to gain under 4 meV more in the first or 8 meV in the second, and that gain is counted. One that runs out of steps may have up to 50 meV left. The size correction (after Kumagai and Oba) uses a static permittivity of 14.4 to 14.7 by axis.", "The remaining notes are on the crystal's structure and ground state.", "Without spin–orbit coupling, a narrow gap in r²SCAN+rVV10 of a compound of Sb, Te, Hg or Tl can be too wide as well as too narrow.", "With spin–orbit coupling a gap in r²SCAN+rVV10 is usually too narrow, so it needn't be nearer the real one than the gap without."], "caution": "Some of these results are doubtful; see the notes after them.", "structure": {"cell": {"a": 4.519, "c": 19.214}, "sites": [["In", "4e", 0, 0, 0.3365], ["Al", "2a", 0, 0, 0], ["Sb", "2c", 0, 0.5, 0.25], ["Sb", "4f", 0, 0.5, 0.5762]], "relaxed_in": "r²SCAN+rVV10", "starting_structure": "a calculated one, made by putting other elements into a structure from the Materials Project or the Crystallography Open Database and relaxing it with the learned potential PET-OMat"}, "values": {"host_band_gap_eV": 0.94, "stable_charges": [1, 0], "transition_levels": [{"charges": "+1/0", "above_valence_band_eV": 0.92, "below_conduction_band_eV": 0.01}], "formation_energy_with_fermi_level_at_valence_band_top_eV": {"+1": 0.42, "0": 1.34, "-1": 2.48, "-2": 4.17}, "formation_energy_with_fermi_level_in_mid_gap_eV": 0.89, "growth_for_these_energies": {"favours_the_defect": "most", "chemical_potentials_from_elements_at_0_K_eV": {"Si": 0.0, "Al": -0.48}, "in_equilibrium_with": ["the phases into which the crystal would decompose, in its place", "elemental Sb", "elemental Si", "solid InSb from the Materials Project"]}, "unpaired_electrons": {"+1": 0, "0": 1}}, "ground_state": {"method": "r²SCAN+rVV10", "program": "our DFT code", "energy_above_hull_meV_per_atom": 8, "magnetic_order": "none"}, "notes_on_the_results": {"notes": ["Aligned by the mean electrostatic potential, HSE06's valence-band top lies 0.15 eV below r²SCAN+rVV10's, and its conduction-band bottom 0.10 eV above r²SCAN+rVV10's, whose gap is 0.69 eV with the supercell's settings. These values leave out spin–orbit coupling, which narrows the ground state's gap by 0.21 eV. Unless it is said below, a deep level stays put while those edges move, so its depth changes by that edge's shift.", "No negative state was found to be stable in the gap (though the crossing (0/−1) lies only 0.20 eV inside the conduction band).", "At a charge of +1, it has 4 Sb at 2.65 Å, where Al had 4 Sb at 2.69 Å. At a charge of 0, with one unpaired electron and 53% of the atoms' spin on one Si and two Sb, it has 4 Sb at 2.66 to 2.69 Å, where Al had 4 Sb at 2.69 Å.", "At a charge of −1 it or the atoms near it can rearrange, but the best such structure that was found misses being stable by 0.20 eV where it comes nearest: it has 3 Sb at 2.65 to 2.71 Å and 1 Al at 3.18 Å, where Al had 4 Sb at 2.69 Å (of which 1 Sb is now 4.02 Å away), and lies 1.8 Å off the site.", "These energies put the crystal 8 meV per atom above its competing phases of other formulas, which is within the functional's error, so it is taken as level with them, which narrows the chemical potentials' range or fixes them.", "These further numbers aren't settled. At a charge of 0 the search for a trapped electron found one that is bound by 0.07 eV, but only 23% of it lies on its leading atom. The distortion that traps the electron costs 0.16 eV, so that its light would peak at 0.71 eV.", "With the Fermi level at the valence-band top, the formation energy is 5.70 eV at a charge of −3. By these runs that charge is never stable, and in a larger cell the defect may not keep it.", "At a charge of −2, where it isn't stable, the last carriers may be the band's own, which only so small a cell holds near the defect. Only the nearest neighbours are listed, so longer bonds may be left out."]}, "run_times": {"this_property": ["Our DFT code, r²SCAN single point, 2 runs (6 atoms): 7 s (75 k-points) and 12 s (243 k-points) on 4 vCPUs (AMD EPYC).", "Our DFT code, r²SCAN single point with band energies, 3 runs (6 atoms, 147 k-points): from 7 s (bands at 4 k-points) to 18 s (bands at 65 k-points) on 4 vCPUs (AMD EPYC), summing to 33 s.", "Our DFT code, HSE06 single point (6 atoms, 72 k-points): 26 s on 16 vCPUs (AMD EPYC).", "Our DFT code, r²SCAN DFPT Γ-point phonons, permittivity and Born charges with their ground state (6 atoms, 243 k-points, further k-points of its own for the field's response): 49 s on 16 vCPUs (AMD EPYC).", "pydefect, finite-size charge corrections, 24 runs: 2 to 3 s each on 4 vCPUs (Intel Xeon), summing to 56 s.", "Its runs, timed or not, include those on the perfect crystal, and any on an element, but not those behind its hull of competing phases."]}}